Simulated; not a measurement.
{"formula": "ScHf2NiCu2Al3", "space_group": "Amm2", "property": "electric field gradients and quadrupole couplings", "method": {"name": "r²SCAN", "program": "our DFT code", "known_error": "In our tests on 74 crystals, 83 quadrupole couplings of various elements lay typically 10% from the measured ones, and within 25% four times in five, though small ones can be far off."}, "notes": ["The gradients are for atoms at rest. Vzz is the tensor's principal value of largest size. A coupling is the size of eQVzz/h, for the isotope's tabulated quadrupole moment Q (Stone, IAEA, INDC(NDS)-0833, 2021). A site's number counts its element's sites in the structure's order.", "Spin–orbit coupling is left out, which can move the gradients at and beside Hf. In our tests it moved some heavy elements' by next to nothing, and Bi's in Bi₂Se₃ by over half.", "The gradient at Ni is less sure than the known error says. In our repeats of gradients over 0.3 × 10²¹ V/m² that passed our other checks, our DFT code's and VASP's sizes differed by over a quarter at 17 of 48 sites of Ni and 12 of 44 of Ir, against 4% of all others."], "caution": "Some of these results are doubtful; see the notes after them.", "structure": {"cell": {"a": 3.968, "b": 11.183, "c": 6.477}, "sites": [["Sc", "2a", 0, 0, 0], ["Hf", "4d", 0, 0.2056, 0.3815], ["Ni", "2a", 0, 0, 0.5849], ["Cu", "4e", 0.5, 0.1676, 0.0888], ["Al", "2b", 0.5, 0, 0.3463], ["Al", "4e", 0.5, 0.1216, 0.7083]], "relaxed_in": "r²SCAN", "starting_structure": "a calculated one from the Open Quantum Materials Database"}, "values": {"sites": {"Sc": {"Vzz_1e21_V_per_m2": -2.75, "asymmetry": 0.33, "isotope": "45Sc", "quadrupole_coupling_size_MHz": 14.6, "highest_NQR_line_MHz": 3.1}, "Hf": {"Vzz_1e21_V_per_m2": -15.4, "asymmetry": 0.37, "isotope": "177Hf", "quadrupole_coupling_size_MHz": 1252, "highest_NQR_line_MHz": 264}, "Ni": {"Vzz_1e21_V_per_m2": -2.92, "asymmetry": 0.29, "isotope": "61Ni", "quadrupole_coupling_size_MHz": 11.4, "highest_NQR_line_MHz": 5.8}, "Cu": {"Vzz_1e21_V_per_m2": -3.57, "asymmetry": 0.48, "Vzz_axis": "along a", "isotope": "63Cu", "quadrupole_coupling_size_MHz": 19.0, "highest_NQR_line_MHz": 9.84}, "Al1": {"Vzz_1e21_V_per_m2": 0.72, "asymmetry": 0.6, "isotope": "27Al", "quadrupole_coupling_size_MHz": 2.54, "highest_NQR_line_MHz": 0.717}, "Al2": {"Vzz_1e21_V_per_m2": -0.61, "asymmetry": 0.26, "isotope": "27Al", "quadrupole_coupling_size_MHz": 2.17, "highest_NQR_line_MHz": 0.642}}}, "ground_state": {"method": "r²SCAN", "program": "our DFT code", "energy_above_hull_meV_per_atom": 9, "magnetic_order": "none"}, "notes_on_the_results": {"notes": ["By Löwdin's projections, Cu's d orbitals hold 9.63 electrons, and dxy + dx²−y² − (dxz + dyz)/2 − dz² is +0.01, with z along the axis of Vzz. These counts move charge from anions to cations, so they compare only between sites with like neighbours, and to about 0.03 electron. A positive imbalance makes Vzz more positive, but uneven p orbitals, which aren't counted, often outweigh it.", "At Sc, Hf, Ni, Al1 and Al2, a coarser mesh of k-points may change the gradient by up to a quarter, or by 0.04 × 10²¹ V/m² where it is small."]}, "run_times": {"this_property": ["Our DFT code, r²SCAN single point with electric field gradients, 2 runs (9 atoms): 26 s (1,296 k-points) and 51 s (2,816 k-points) on 16 vCPUs (AMD EPYC).", "Our DFT code, r²SCAN single point (9 atoms, 648 k-points): 62 s on 4 vCPUs (AMD EPYC).", "Together these used 25 vCPU-minutes."]}}